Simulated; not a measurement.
{"formula": "CsRbPtH2", "space_group": "R3m", "property": "spin–orbit splittings at the band edges", "method": {"name": "r²SCAN with spin–orbit coupling", "program": "dft", "known_error": "In our tests on 11 semiconductors with no atom heavier than tellurium, r²SCAN's split-off energies were typically 5% under the measured ones (in Carrier and Wei, arXiv:cond-mat/0403409), while its gaps are usually too narrow, and its spin splittings have had only one test against measurement (Sakano et al., arXiv:1205.3005)."}, "notes": ["The bands, and so the gap, were made self-consistent with spin–orbit coupling, with no atom moved.", "Coordinates of k are in the reciprocal axes of the conventional cell.", "The remaining notes are on the crystal's structure and ground state.", "The gap in r²SCAN+rVV10 is typically 20 to 30% too narrow, by our tests.", "With spin–orbit coupling a gap in r²SCAN+rVV10 is usually too narrow, so it needn't be nearer the real one than the gap without."], "values": {"r²SCAN_gap_without_the_coupling_eV": 2.64, "r²SCAN_gap_with_the_coupling_eV": 2.18, "valence_top_at": "near k = (0.28, 0.28, 1.42)", "conduction_bottom_at": "near k = (0, 0.38, 0.13)", "valence_spin_splitting_meV": 130, "conduction_spin_splitting_meV": 16}, "structure": {"cell": {"a": 5.33, "c": 17.868}, "sites": [["Cs", "3a", 0, 0, 0], ["Rb", "3a", 0, 0, 0.4905], ["Pt", "3a", 0, 0, 0.7427], ["H", "3a", 0, 0, 0.6494], ["H", "3a", 0, 0, 0.8348]], "relaxed_in": "r²SCAN+rVV10", "starting_structure": "a calculated one from the Open Quantum Materials Database"}, "ground_state": {"method": "r²SCAN+rVV10", "program": "dft", "energy_above_hull_meV_per_atom": 24, "magnetic_order": "none"}, "notes_on_the_results": {"notes": ["Without the coupling, neither edge is a threefold level that lies clear of the other bands, so no split-off energy is given.", "Spins at the valence edge: the band's two branches lie 128 meV apart, with their spins along [0 0 1]. The edge is a valley away from the k-points at which time reversal makes them meet, so it has no linear coefficient.", "Spins at the conduction edge: the band's two branches lie 16 meV apart. The edge is a valley away from the k-points at which time reversal makes them meet, so it has no linear coefficient. Of such points the band comes nearest to the edge at the zone-boundary point k = (0.5, 0, 0.5), 200 meV higher, near which its branches part by 2αk, with α of 0.17 eV Å along [0 1 0], 0.10 along [2 1 −2], and next to nothing at right angles to both."]}, "run_times": {"this_property": ["r²SCAN single point, 2 runs (5 atoms): 4 s (108 k-points) and 7 s (245 k-points) on 4 vCPUs (AMD EPYC).", "r²SCAN single point with band energies, 3 runs (5 atoms, 108 k-points): from 7 s (bands at 34 k-points) to 8 s (bands at 38 k-points) on 4 vCPUs (AMD EPYC), summing to 23 s.", "r²SCAN+SOC single point with band energies (5 atoms, 108 k-points, with a search for the band edges over many further k-points): 6 s on 16 vCPUs (AMD EPYC).", "Together these used 3.9 vCPU-minutes."]}}